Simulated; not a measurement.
{"property": "capture of carriers at a defect's level", "host": "Hf₀.₅Zr₀.₅O₂ in hafnia's polar orthorhombic form, with Hf and Zr in alternate (001) planes", "formula": "HfZrO4", "space_group": "Pc", "defect": "Ga on a site of Hf next to La on a site of Hf", "symbol": "Ga_Hf–La_Hf", "level": "(+1/0)", "series": ["Capture at the levels of Ga_Hf–La_Hf in Hf₀.₅Zr₀.₅O₂ in hafnia's polar orthorhombic form, with Hf and Zr in alternate (001) planes", "Capture at the (+1/0) level of Ga_Hf in Hf₀.₅Zr₀.₅O₂ in hafnia's polar orthorhombic form, with Hf and Zr in alternate (001) planes, alone and with a neighbouring defect", "Capture at the (+1/0) level of La_Hf in Hf₀.₅Zr₀.₅O₂ in hafnia's polar orthorhombic form, with Hf and Zr in alternate (001) planes, alone and with a neighbouring defect"], "method": "Every value is calculated by DFT, and not measured, in our plane-wave PAW DFT code. Each is under its method's name: the screened hybrid HSE06; DD-r²SCAN, which is r²SCAN with a share of 1/ε∞ = 0.205 of unscreened exact exchange; the middle-range hybrid HISS; or plain r²SCAN, whose gap is too narrow. The cell has 144 sites, on r²SCAN's lattice, with one mean-value k-point and smooth cutoffs centred on 510 eV (HSE06 and HISS) and 540 eV (DD-r²SCAN and r²SCAN). Each charge's start came from a search of many sites, shapes and spins in r²SCAN and HSE06, on an earlier build. HSE06 relaxed those starts. To find two states that a downhill path joins, one charge's structure is then given the other charge and relaxed. Each method relaxed both states at those spins, and followed each along the line through the minima, with closed shells kept unpolarised. Lower electronic states were searched for at both minima's structures, and not at the other points. The points take a looser SCF tolerance than the default, which moved a test's energy by under 0.2 meV. Where the carrier leaves its orbital on the defect, the difference of the two curves is extended as a straight line. Levels have Kumagai and Oba's correction (Phys. Rev. B 89, 195205), and count from that method's own band edges. The ions beyond the cell are added, as a second vibration that a point charge displaces, to the relaxation energies, Huang–Rhys factors, light, barriers and cross-sections. Cross-sections follow Alkauskas, Yan and Van de Walle (Phys. Rev. B 90, 075202), on each method's anharmonic curves. All take HSE06's electron–phonon coupling with the bands within 26 meV of the edge, uncorrected for the cell's charge, and a point charge's Sommerfeld factor at HSE06's harmonic mean mass. That analysis is by our own code. There is no spin–orbit coupling, dispersion term, vibrational entropy or narrowing of the gap by vibrations.", "lab_check": {"result": "This kind missed most of the marks that were set before it was compared with measurements. Only its levels passed. The figures are HSE06's, mostly for Si, Ge and GaN, and no gate oxide or silicon nitride was checked.", "levels": "Passed in HSE06 and DD-r²SCAN, and missed in the other two. 55 of 57 were found, and missed by 0.13 eV on average (10% of the gap), and by up to 0.67. DD-r²SCAN's missed by 0.13, HISS's by 0.18 and r²SCAN's by 0.28. Differences within a host missed by 0.14 eV, which is 90% of their mean size, though those over 0.2 eV had the right sign in 93% of pairs. The only three in oxides (Ga₂O₃ and ZnO) were all about 0.4 eV too shallow (34 to 71% of their depth). HSE06's gaps of GaN and AlN are 8% too narrow, and the other hybrids' 5 to 16% too wide. Oxides' gaps may be further off.", "relaxation_energies": "Missed. 20 were too large by 0.17 eV on average (53% of the measured mean), as an offset and not a factor, and the other hybrids' were larger still. In GaN about 0.07 eV of that comes from how the measured ones are defined. Changes within a host were good to 28%, and those over 0.1 eV had the right sign in 96% of pairs. Ten phonon energies were 37% too low, largely as they leave out the ions beyond the cell.", "light": "Missed. All 16 energies were too low, by 0.45 eV on average (17%; DD-r²SCAN's missed by 12% and HISS's by 11%) and by up to 1.3 in ZnO, though changes over 0.2 eV within a host all had the right sign. Ten widths in GaN were within 11% on average, but their order was unreliable.", "cross_sections": "Missed badly. 30 of 44 got a value. The 16 that release under three times their relaxation energy were off by a median factor of 10, and by up to 10⁵. The other 14 were off by a median factor of about 6,000, and by up to 10¹⁰ or more, nearly all too low, as were all 7 at attractive centres.", "barriers": "Missed. The cross-sections' own had a value for only 11, which missed by 0.02 eV on average, or as much as their size. Of the 16 classical barriers on the curves, 8 were under 0.1 eV, and the rest were 0.12 to 2.3 eV. So a high barrier or a small cross-section here doesn't show that the real capture is slow."}, "known_error": "A random sample, of 69 levels of 25 defects, was repeated in HSE06 in a cell about twice as large, at one k-point. In gaps over 2 eV the levels moved by 0.3% of the gap on average, the relaxation energies by 1.5% of their mean and the barriers by 5% of theirs. In narrower gaps those were 1.3%, 7% and 27%, the last mostly in a few cases. Cross-sections typically moved under twofold, but at worst by over 10⁵ (in Ge). By the later, fuller set of those repeats, about one in nine distances between the minima, and one in seven Huang–Rhys factors, moved by 10% or more. Searching 26 crossings in all coordinates changed their barriers by about 20% of their mean, and lowered 5 by over 0.1 eV. In a small cell, VASP's HSE06 repeated 172 sums of the two relaxation energies to 0.3% of their mean in the wider gaps, and to 0.5% in the narrower. In one more it ended in another electronic state, and was 55% higher. A barrier that rests on an extended curve is rough. Searching 61 defects again, with three times the random moves, found a lower state at 7 of their 183 stable charges (4%).", "definitions": "Q is the mass-weighted distance along the straight line from the higher charge's minimum (x = 0) to the lower's (x = 1). A charge's relaxation energy is its energy at the other's structure above its own minimum. Its phonon energy is from the cell's curvature along Q about that minimum, and its Huang–Rhys factor counts the phonons in its relaxation. A barrier on the curves is the least classical energy at which the two states meet, with the carrier at its band's edge. Tunnelling or a crossing off the line can make a real activation energy far lower, and a repulsive centre's field adds to it. Marcus's is (released − λ)²/4λ, for the mean relaxation energy λ, where the two are within twofold. A capture is inverted if it releases more than the final charge's relaxation energy. Light's energies are vertical ones, between the level and that band's edge. They're given where they lie in the gap and both charges keep the carrier on the defect, and don't show that it glows. A width is at half height, for a Gaussian. It takes one vibration along the line for all those in the cell, and so is narrower than they would give wherever soft and stiff ones both take part. A cross-section is for direct capture by many phonons alone, into one final structure, and is the coefficient over √(3kT/m), with the density-of-states mass. It leaves out capture through excited or hydrogen-like states, other vibrations, Auger capture and light, so a real one can be far larger. The carrier is taken to be in its band, though many oxides trap holes by themselves. A host's atom between the sites, with an empty site beside it, has sometimes just swung aside by about 1 Å, with its bonds whole. A small v is a vacancy.", "notes_with_values_in_HSE06_unless_they_name_another_method": ["In this host HSE06 traps a hole with no defect, about 0.35 eV from its band's edge. So a defect binds one only by as much as its level is deeper than that.", "Some of these results are doubtful; see the notes after them."], "band_gap_eV": {"HSE06": 5.62, "DD-r²SCAN": 6.33, "HISS": 6.49, "r²SCAN": 4.47}, "level_above_valence_band_eV": {"HSE06": 0.54, "DD-r²SCAN": 0.92, "HISS": 0.99, "r²SCAN": -0.03}, "distance_between_the_minima_u½Å": {"HSE06": 3.35, "DD-r²SCAN": 3.42, "HISS": 3.51, "r²SCAN": 2.88}, "longest_move_of_an_atom_Å": {"HSE06": 0.28, "DD-r²SCAN": 0.24, "HISS": 0.2, "r²SCAN": 0.22}, "part_of_each_relaxation_energy_from_ions_beyond_the_cell_eV": 0.29, "states": [{"charge": 1, "net_spin_μB": 1, "structure_in_HSE06": "One O lies between the sites, with 1 O at 1.44 Å, 1 Ga at 1.96 Å, 1 Zr at 2.23 Å and 1 La at 2.92 Å. One La lies on a 7-fold site of Hf, with 9 O at 2.30 to 3.26 Å. One Ga lies 0.58 Å from a 7-fold site of Hf, with 5 O at 1.84 to 2.39 Å. A 3-fold site of O is empty, 1.16 Å from the O, 1.80 Å from the La and 2.49 Å from the Ga.", "relaxation_is_a_rough_one_from_an_extended_curve_in": "HSE06, DD-r²SCAN and r²SCAN", "relaxation_energy_eV": {"HSE06": 1.17, "DD-r²SCAN": 1.15, "HISS": 1.29, "r²SCAN": 0.91}, "phonon_energy_meV": {"HSE06": 26, "DD-r²SCAN": 26, "HISS": 27, "r²SCAN": 22}, "Huang_Rhys_factor": {"HSE06": 37.0, "DD-r²SCAN": 36.0, "HISS": 41.0, "r²SCAN": 32.0}}, {"charge": 0, "net_spin_μB": 0, "structure_in_HSE06": "One O lies between the sites, with 1 O at 1.44 Å, 1 Ga at 1.96 Å, 1 Zr at 2.24 Å and 1 La at 2.90 Å. One La lies 0.30 Å from a 7-fold site of Hf, with 8 O at 2.30 to 2.90 Å. One Ga lies 0.58 Å from a 7-fold site of Hf, with 4 O at 1.84 to 1.96 Å.", "relaxation_energy_eV": {"HSE06": 1.43, "DD-r²SCAN": 1.41, "HISS": 1.47, "r²SCAN": 1.08}, "phonon_energy_meV": {"HSE06": 29, "DD-r²SCAN": 29, "HISS": 29, "r²SCAN": 28}, "Huang_Rhys_factor": {"HSE06": 43.0, "DD-r²SCAN": 43.0, "HISS": 44.0, "r²SCAN": 32.0}}], "electron_capture": {"reaction": "Ga_Hf–La_Hf(+1) + e⁻ → Ga_Hf–La_Hf(0)", "centre": "attractive", "energy_released_eV": {"HSE06": 5.08, "DD-r²SCAN": 5.41, "HISS": 5.51, "r²SCAN": 4.5}, "barrier_on_the_curves_eV": {"HISS": "over 2.5"}, "Marcus's_barrier_eV": {"HSE06": "over 2.5", "DD-r²SCAN": "over 2.5", "HISS": "over 2.5", "r²SCAN": "over 2.5"}, "emitted_light_eV": {"HSE06": 3.65, "DD-r²SCAN": 4.01, "HISS": 4.04, "r²SCAN": 3.42}, "its_width_at_0_K_eV": {"HSE06": 0.59, "DD-r²SCAN": 0.57, "HISS": 0.56, "r²SCAN": 0.55}, "doubts_on_the_cross_section": "In HSE06 the capture releases over three times its relaxation energy, where one vibration gives far too little, and other routes usually take over. An attractive centre often captures much faster through its hydrogen-like states.", "direct_multiphonon_cross_section_at_300_K_cm²": {"HSE06": "under 1e-24", "DD-r²SCAN": "under 1e-24", "HISS": "under 1e-24", "r²SCAN": "under 1e-24"}, "in_HSE06": {"coupling_eV_per_u½Å": 0.011, "coupling_taken_at": "Ga_Hf–La_Hf(+1)", "Sommerfeld_factor_at_300_K": 9.2}}, "hole_capture": {"reaction": "Ga_Hf–La_Hf(0) + h⁺ → Ga_Hf–La_Hf(+1)", "centre": "neutral", "energy_released_eV": {"HSE06": 0.54, "DD-r²SCAN": 0.92, "HISS": 0.99, "r²SCAN": -0.03}, "barrier_rests_on_an_extended_curve_in": "HSE06, DD-r²SCAN and r²SCAN", "barrier_on_the_curves_eV": {"HSE06": 0.09, "DD-r²SCAN": 0.01, "HISS": 0.02}, "Marcus's_barrier_eV": {"HSE06": 0.11, "DD-r²SCAN": 0.03, "HISS": 0.03, "r²SCAN": 0.27}, "absorbed_light_that_frees_the_carrier_eV": {"HSE06": 1.97, "DD-r²SCAN": 2.33, "HISS": 2.45, "r²SCAN": 1.05}, "doubts_on_the_cross_section": "A value over 1.7e-14 cm² passes what s-wave scattering allows at 300 K, so it only shows that the capture is very fast.", "direct_multiphonon_cross_section_at_300_K_cm²": {"HSE06": 1.9e-15, "DD-r²SCAN": 3.9e-14, "HISS": 2.7e-14, "r²SCAN": 2.2e-18}, "its_range_among_the_hybrids_in_decades": 1.3, "in_HSE06": {"coupling_eV_per_u½Å": 0.041, "coupling_taken_at": "Ga_Hf–La_Hf(+1)", "Sommerfeld_factor_at_300_K": 1.0, "coefficient_at_300_K_cm³_per_s": 1.4e-08, "cross_section_cm²": {"150 K": 7.6e-16, "450 K": 2.9e-15}, "its_activation_energy_near_300_K_eV": 0.03}}, "agreement_between_methods": {"the_level_lies": {"in the gap's lower half": "HSE06, DD-r²SCAN and HISS", "outside the gap": "r²SCAN"}, "the_lower_barrier_on_the_curves_is": {"the hole's": "HSE06, DD-r²SCAN, HISS and r²SCAN"}, "the_electron's_capture_is": {"inverted": "HSE06, DD-r²SCAN, HISS and r²SCAN"}, "the_hole's_capture_is": {"not inverted": "HSE06, DD-r²SCAN, HISS and r²SCAN"}, "range_of_λ_among_the_hybrids_as_percent_of_its_mean": 8}, "atoms_in_HSE06": {"orbital_that_takes_the_carrier": "By Löwdin's projections at x = 0.5 and one k-point, which can make like atoms differ, it has 49% on O14 (mostly p), 25% on O12 (mostly p) and 6% on O16 (mostly p), and 17% on the half of the atoms that is furthest from the defect.", "bonds_and_near_distances_that_change_most_Å_from_+1_to_0": ["O12–O14 2.32 → 2.69", "O12–La1 2.469 → 2.325", "O13–La1 3.257 → 3.399", "Zr2–O14 2.274 → 2.135", "Hf3–O14 2.137 → 2.042", "Hf3–O15 2.146 → 2.233", "Hf2–O13 2.274 → 2.188"], "columns": "atom | place at x = 0, in Å from the defect's middle | move to x = 1, in Å | moments at x = 0 and 1, in μB | Bader charges likewise", "nearest_atoms": ["O1 | -0.07 0.95 -0.49 | 0.00 0.01 0.00 | 0.00 0.00 | -0.74 -0.74", "La1 | 1.25 -1.54 0.30 | -0.06 0.01 0.03 | 0.02 0.00 | 2.20 2.19", "Ga1 | -1.67 0.66 0.60 | 0.00 0.00 0.00 | 0.00 0.00 | 2.03 2.02", "O2 | -0.06 2.32 -0.94 | -0.01 0.01 0.00 | 0.00 0.00 | -0.75 -0.75", "O3 | -2.13 -0.81 -0.39 | 0.01 -0.01 0.01 | 0.00 0.00 | -1.37 -1.37", "O4 | -2.64 1.90 1.56 | 0.01 0.00 -0.01 | 0.00 0.00 | -1.36 -1.36", "O5 | -0.64 -0.16 1.99 | 0.01 0.00 0.00 | 0.00 0.00 | -1.38 -1.39", "Zr1 | 1.08 1.02 -2.40 | 0.02 0.00 0.00 | 0.00 0.00 | 2.70 2.70", "O6 | -0.10 -2.84 1.62 | -0.02 -0.02 0.03 | 0.01 0.00 | -1.36 -1.37", "O7 | 1.99 -0.63 2.29 | -0.02 -0.03 0.05 | 0.00 0.00 | -1.35 -1.35", "O8 | -2.88 1.98 -0.99 | 0.00 0.01 0.00 | 0.00 0.00 | -1.36 -1.36", "O9 | -0.31 -2.81 -1.03 | -0.02 -0.02 0.00 | 0.00 0.00 | -1.38 -1.38", "O10 | 2.52 -3.15 -1.02 | -0.03 -0.02 0.01 | 0.00 0.00 | -1.38 -1.38", "O11 | 2.63 -3.09 1.60 | -0.01 -0.01 0.01 | 0.00 0.00 | -1.37 -1.37", "O12 | 3.44 -0.67 -0.45 | -0.27 0.04 -0.06 | 0.31 0.00 | -1.18 -1.37", "O13 | 1.88 -0.77 -2.80 | -0.01 0.02 -0.11 | 0.01 0.00 | -1.37 -1.36", "Hf1 | 4.02 1.08 0.37 | 0.03 -0.11 -0.07 | -0.01 0.00 | 2.76 2.77", "O14 | 5.69 -0.12 -0.42 | 0.10 0.07 0.00 | 0.58 0.00 | -1.00 -1.38", "Hf2 | 1.38 -1.77 -4.78 | 0.01 0.01 -0.01 | 0.00 0.00 | 2.79 2.78", "Hf3 | 6.67 -1.86 0.33 | -0.03 0.11 -0.03 | 0.00 0.00 | 2.78 2.78", "Zr2 | 6.32 0.97 -2.32 | 0.00 -0.04 0.07 | 0.00 0.00 | 2.74 2.74", "O15 | 7.89 -3.13 1.55 | 0.00 0.02 -0.01 | 0.00 0.00 | -1.38 -1.38", "O16 | 8.31 -0.74 -0.43 | 0.08 -0.01 0.00 | 0.04 0.00 | -1.36 -1.38"]}, "curves_in_HSE06": {"columns": "x | Q in u½Å | the cell's energy in eV above its own minimum, of Ga_Hf–La_Hf(+1) | of Ga_Hf–La_Hf(0). Brackets mark a point that the curve leaves out, as one charge's electrons are changing their state there or before it, and a dash one that wasn't obtained.", "points": ["-1.51 | -5.07 | 2.629 | (7.775)", "-1.15 | -3.84 | 1.424 | 5.618", "-0.78 | -2.61 | 0.620 | 3.770", "-0.40 | -1.35 | 0.158 | 2.296", "0.00 | 0.00 | 0.000 | 1.141", "0.25 | 0.84 | 0.055 | 0.635", "0.50 | 1.67 | 0.209 | 0.280", "0.75 | 2.51 | (0.437) | 0.069", "1.00 | 3.35 | (0.622) | 0.000", "1.35 | 4.53 | (0.740) | 0.138", "2.13 | 7.13 | (1.941) | 1.402", "2.53 | 8.49 | (3.106) | 2.604"]}, "host_crystal": {"primitive_cell_Å": ["0.0000 5.0511 0.0000", "-0.0077 0.0000 5.0781", "5.2654 0.0000 -0.0080"], "supercell_matrix": [[-2, 1, -1], [1, -2, -1], [-1, -2, 1]], "nearest_image_Å": 12.5, "means_over_directions_in_r²SCAN": {"optical_permittivity": 4.88, "static_permittivity": 23.6, "mean_longitudinal_optical_phonon_meV": 83}, "masses_of_one_band_and_valley_in_HSE06": {"electron": {"density_of_states": 1.8, "harmonic_mean": 1.8}, "hole": {"density_of_states": 2.5, "harmonic_mean": 1.7}}}, "notes_on_the_results": {"notes_with_values_in_HSE06_unless_they_name_another_method": ["The search for starts, in HSE06 or r²SCAN, met a state well under its own lowest Ga_Hf–La_Hf(+1), at this charge or another, in which the host had rearranged further or another defect had formed. That state wasn't taken as a start.", "In r²SCAN the level lies outside the gap, so one of the two charges would give up its carrier to a band.", "With no defect, this host traps two holes in HSE06 as an O–O bond, and this level is little deeper than that, if at all. "]}, "run_times": ["HSE06 relaxation and search for lower electronic states in our DFT code, 3 runs (144 atoms): 32 to 45 s each on one H100.", "HSE06 in our DFT code: both charges' relaxations, the points of both curves, and the searches for lower electronic states (144 atoms): 279 s on one H100.", "HSE06 relaxation of the perfect supercell, and band edges in the primitive cell, in our DFT code (144 atoms): 24 s on one H200.", "HSE06 electron–phonon couplings with the band edges in our DFT code (144 atoms): 106 s on one H100.", "DD-r²SCAN in our DFT code: both charges' relaxations, the points of both curves, and the searches for lower electronic states (144 atoms): 314 s on one H100.", "DD-r²SCAN relaxation of the perfect supercell, and band edges in the primitive cell, in our DFT code (144 atoms): 24 s on one H200.", "HISS in our DFT code: both charges' relaxations, the points of both curves, and the searches for lower electronic states (144 atoms): 296 s on one H100.", "HISS relaxation of the perfect supercell, and band edges in the primitive cell, in our DFT code (144 atoms): 34 s on one H200.", "r²SCAN in our DFT code: both charges' relaxations, the points of both curves, and the searches for lower electronic states (144 atoms): 1,283 s on 32 vCPUs (AMD EPYC 9755).", "r²SCAN relaxation of the perfect supercell, and band edges in the primitive cell, in our DFT code (144 atoms): 17 s on 32 vCPUs (AMD EPYC)."]}